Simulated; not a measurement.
{"formula": "Cu2HfAl", "space_group": "Fm-3m", "property": "surface energy and work function", "of": {"face": "(1 0 0)", "terminations": ["HfAl, with 2 Cu at 1.54 Å beneath it as cut", "2 Cu, with HfAl at 1.54 Å beneath it as cut"]}, "method": {"name": "r²SCAN on a slab", "program": "dft", "known_error": "In our r²SCAN tests, work functions were 0.2 eV too low on average and up to 0.7 (37 faces of 16 crystals), and five elements' mean surface energies within 21% of measurement; compounds' are untested."}, "notes": ["The surface stress is rough: in our test on one face of a metal, it went from 0.8 to 1.9 N/m with the mesh and the thickness.", "The cut breaks 21.1 Cu–Al (2.67 Å), 21.1 Cu–Hf (2.67 Å), 10.5 Cu–Cu (3.08 Å) and 10.5 Hf–Al (3.08 Å) bonds per nm², for the two new faces together.", "The slab's two sides differ, so its energy and stress are their means, and any pair of numbers is in the order of the terminations.", "The slab is bare and stoichiometric. A learned potential (PET-OMat) chose its cut and starting positions, from which r²SCAN relaxed it, with its middle held. A reconstruction may have been missed, and no other thickness was tried.", "The values leave out spin–orbit coupling."], "values": {"mean_surface_energy_J_per_m2": 2.1, "work_function_eV": [3.96, 4.56], "mean_tensile_surface_stress_averaged_over_directions_N_per_m": 3.3, "outer_atoms_move_out_from_slab_middle_A": [{"Hf": 0.01, "Al": -0.01}, {"Cu": -0.06}]}, "structure": {"cell": {"a": 6.16}, "sites": [["Cu", "8c", 0.25, 0.25, 0.25], ["Hf", "4a", 0, 0, 0], ["Al", "4b", 0.5, 0.5, 0.5]], "relaxed_in": "r²SCAN", "starting_structure": "a calculated one from the Materials Project", "slab": {"atoms": 20, "thickness_A": 15.4, "surface_cell": {"a": 4.36, "b": 4.36, "gamma": 90.0}}}, "ground_state": {"method": "r²SCAN", "program": "dft", "energy_above_hull_meV_per_atom": 14, "magnetic_order": "none"}, "notes_on_the_results": {"notes": ["Another cut of this face gives 2.16 J/m²."]}, "run_times": {"this_property": ["The learned potential PET-OMat, first guess at the structure, which DFT may not use (4 atoms): 7 s on 4 vCPUs (AMD EPYC).", "The learned potential PET-OMat, screening and relaxations of candidate slabs, 3 runs (at most 112 atoms): from 29 s (1 face) to 89 s (8 faces) on 16 vCPUs (Intel Xeon), summing to 2.7 min.", "r²SCAN relaxation in a fixed cell, 5 runs (cell with vacuum): from 20 s (20 atoms, 81 k-points, 4 steps) to 66 s (32 atoms, 45 k-points, 4 steps) on 16 vCPUs (AMD EPYC), summing to 3.2 min.", "r²SCAN single point, 6 runs: from 22 s (20 atoms, 169 k-points, cell with vacuum) to 93 s (32 atoms, 104 k-points, cell with vacuum) on 16 vCPUs (AMD EPYC), summing to 5.2 min.", "r²SCAN single point, 4 runs: from 34 s (4 atoms, 3,211 k-points) to 65 s (4 atoms, 3,510 k-points) on 4 vCPUs (AMD EPYC), summing to 3.1 min.", "Together these used 3.2 vCPU-hours.", "These runs were for 5 cuts of its faces together."]}}